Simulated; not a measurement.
{"formula": "Sc2Hf3TaN6", "space_group": "C2/m", "property": "relaxed structure and formation energy", "method": {"name": "r²SCAN", "program": "dft", "known_error": "On compounds other than oxides and halides in our tests, it missed measured formation enthalpies by 0.06 eV per atom and volumes by 1.6% on average. Its competing phases and elements may have used any of our builds. Put on one zero, their energies agreed within 0.13 meV per atom in nine of ten, but about one magnetic run in fifty ended in another state."}, "notes": ["A learned potential took the relaxation's first steps, and DFT finished it. No distortion of lower symmetry was looked for, except any that an order of spins or orbitals brings, so the crystal may be unstable against one.", "The values with spin–orbit coupling rest on a further run, with no atom moved. All the others leave it out.", "The hull is built from a list of measured and predicted phases of these elements, in the same method. Most of those were relaxed by a learned potential and then loosely by DFT, which in a few left the potential's cell as it was.", "In our tests the cohesive energies of 22 transition metals missed by 0.4 eV per atom on average, and a compound carries its elements' errors in proportion.", "The states at the Fermi level are averaged over about 0.1 eV.", "A label such as Hf1 counts that element's sites, in the structure's order.", "Our list of phases has no other structure of this formula, so none was compared."], "values": {"formation_energy_eV_per_atom": -1.906, "energy_above_hull_meV_per_atom": 59, "cohesive_energy_eV_per_atom": 7.23, "band_gap_eV": 0.0, "states_at_fermi_level_per_eV_per_atom": 0.25, "unenhanced_sommerfeld_coefficient_mJ_per_K2_per_mol_of_atoms": 0.59, "density_g_per_cm3": 10.93, "volume_Å3_per_atom": 11.27, "magnetic_order": "none", "formation_energy_with_spin_orbit_eV_per_atom": -1.902, "band_gap_with_spin_orbit_eV": 0.0, "states_at_fermi_level_with_spin_orbit_per_eV_per_atom": 0.25, "dimensions_of_bonding": 3, "is_polar": false, "nearest_neighbours_Å": {"Hf–N": 2.22, "Sc–N": 2.24, "Ta–N": 2.24}, "neighbours": {"Sc": "6 N (4 at 2.24 and 2 at 2.25 Å), 6 Hf (4 at 3.16 and 2 at 3.17 Å), 3 Sc (1 at 3.17 and 2 at 3.18 Å) and 3 Ta (2 at 3.17 and 1 at 3.18 Å) [ScN₆ octahedron]", "Hf1": "6 N (2 at 2.22 and 4 at 2.25 Å), 6 Hf (2 at 3.16 and 4 at 3.18 Å), 2 Ta at 3.16 Å and 4 Sc at 3.17 Å [HfN₆ octahedron]", "Hf2": "6 N (2 at 2.23, 2 at 2.24 and 2 at 2.25 Å), 6 Hf (3 at 3.16, 2 at 3.18 and 1 at 3.21 Å), 4 Sc at 3.16 Å and 2 Ta at 3.18 Å [HfN₆ octahedron]", "Ta": "6 N (4 at 2.24 and 2 at 2.26 Å), 6 Hf (2 at 3.16 and 4 at 3.18 Å) and 6 Sc (4 at 3.17 and 2 at 3.18 Å) [TaN₆ octahedron]", "N1": "3 Hf (1 at 2.22 and 2 at 2.24 Å), 2 Sc at 2.25 Å and 1 Ta at 2.26 Å", "N2": "3 Hf (1 at 2.23 and 2 at 2.25 Å), 2 Sc at 2.24 Å and 1 Ta at 2.24 Å"}, "lowest_mixture_of_other_formulas": [{"formula": "HfN", "space_group": "P6_3/mmc", "share_of_atoms": 0.333, "formation_energy_eV_per_atom": -1.918, "structure_is_from": "OQMD"}, {"formula": "ScHfN2", "space_group": "R-3m", "share_of_atoms": 0.333, "formation_energy_eV_per_atom": -2.111, "structure_is_from": "Alexandria"}, {"formula": "ScTaN2", "space_group": "P6_3/mmc", "share_of_atoms": 0.333, "formation_energy_eV_per_atom": -1.867, "structure_is_from": "the Materials Project"}], "energy_above_that_mixture_meV_per_atom": 59}, "structure": {"cell": {"a": 5.496, "b": 9.533, "c": 5.481, "beta": 109.61}, "sites": [["Sc", "4g", 0, 0.1662, 0], ["Hf", "2c", 0, 0, 0.5], ["Hf", "4h", 0, 0.3317, 0.5], ["Ta", "2b", 0, 0.5, 0], ["N", "4i", 0.2508, 0, 0.2552], ["N", "8j", 0.2498, 0.3332, 0.2488]], "relaxed_in": "r²SCAN", "before_relaxation": {"source": "a calculated one from the Alexandria database", "space_group": "C2/m", "cell": {"a": 5.517, "b": 9.56, "c": 5.502, "beta": 109.5}, "sites": [["Sc", "4g", 0, 0.1665, 0], ["Hf", "2c", 0, 0, 0.5], ["Hf", "4h", 0, 0.3314, 0.5], ["Ta", "2b", 0, 0.5, 0], ["N", "4i", 0.2522, 0, 0.2557], ["N", "8j", 0.2497, 0.3333, 0.2496]]}}, "notes_on_the_results": {"notes": ["Through its 6 N, Sc shares edges with 3 Sc, 6 Hf and 3 Ta, and corners with 6 Hf. Through its 6 N, each Hf shares edges with 4 Sc, 6 Hf and 2 Ta, and corners with 4 Sc and 2 Ta. Through its 6 N, Ta shares edges with 6 Sc and 6 Hf, and corners with 6 Hf.", "The formation energy is relative to hcp Sc (ferromagnetic in r²SCAN, unlike the real metal; the moments lower that metal by about 40 meV per Sc atom), hcp Hf, bcc Ta and N₂ molecules.", "The HfN in the mixture lies 39 meV per atom below a measured form, which is in space group Fm-3m (COD 1539063).", "No lower state came from starting with parallel or opposed spins."]}, "run_times": {"relaxation_and_ground_state": ["The learned potential PET-MAD, first guess at the structure, which DFT may not use (12 atoms): 11 s on 4 vCPUs (AMD EPYC).", "r²SCAN single point, 4 runs (12 atoms): from 14 s (80 k-points, spin-polarised) to 16 s (294 k-points, light settings) on 4 vCPUs (AMD EPYC), summing to 59 s.", "r²SCAN single point, 8 runs: from 12 s (12 atoms, 294 k-points, spin-polarised, light settings) to 41 s (24 atoms, 144 k-points, spin-polarised, light settings) on 16 vCPUs (AMD EPYC), summing to 2.8 min.", "r²SCAN relaxation, 2 runs (12 atoms): 13 s (288 k-points, 5 steps) and 21 s (9×9×9 k-mesh, 4 steps) on 16 vCPUs (AMD EPYC).", "r²SCAN single point with band energies (12 atoms, 7×7×7 k-mesh, bands at 476 k-points): 14 s on 16 vCPUs (AMD EPYC).", "r²SCAN single point with density of states (12 atoms, 135 k-points, 1,080-point k-mesh for the density of states): 13 s on 16 vCPUs (AMD EPYC).", "r²SCAN+SOC single point with density of states (12 atoms, 135 k-points, 1,080-point k-mesh for the density of states): 42 s on 16 vCPUs (AMD EPYC).", "Together these used 77 vCPU-minutes."]}}